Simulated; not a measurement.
{"formula": "ZnCr2Se4", "space_group": "Fd-3m", "property": "relaxed structure and ground state", "method": {"name": "BLYP", "program": "dft", "in_general": "The crystal is relaxed with density functional theory in a plane-wave PAW code, using BLYP, a GGA functional, with spin. DFT starts from a learned potential's guess (PET-MAD or PET-OMat) where that lies near the starting structure, and from the starting structure too where the guess goes far. A few collinear magnetic orders are tried wherever a moment survives, and the relaxation keeps the starting symmetry unless such an order lowers it. All this is at 0 K, for perfectly ordered crystals, without zero-point energy, spin–orbit coupling, a Hubbard U or long-range dispersion forces."}, "structure": {"origin_choice": 2, "cell": {"a": 10.801}, "sites": [["Zn", "8a", 0.125, 0.125, 0.125], ["Cr", "16d", 0.5, 0.5, 0.5], ["Se", "32e", 0.2607, 0.2607, 0.2607]], "relaxed_in": "BLYP", "starting_structure": "a calculated one from the Materials Project", "before_relaxation": {"space_group": "Fd-3m", "origin_choice": 2, "cell": {"a": 10.542}, "sites": [["Zn", "8a", 0.125, 0.125, 0.125], ["Cr", "16d", 0.5, 0.5, 0.5], ["Se", "32e", 0.2596, 0.2596, 0.2596]]}}, "values": {"volume_Å3_per_atom": 22.5, "density_g_per_cm3": 5.12, "formation_energy_eV_per_atom": -0.624, "band_gap_eV": 0.22, "least_direct_gap_eV": 0.31, "magnetic_order": "ferromagnetic", "net_spin_moment_μB_per_formula_unit": 6.0, "largest_atomic_spin_moment_μB": 2.87}, "notes_on_the_results": {"notes": ["Relaxed ZnCr₂Se₄: space group Fd-3m, 14 atoms in the primitive cell, 22.50 Å³ per atom, 5.12 g/cm³", "Neighbours: Zn has 4 Se at 2.54 Å [ZnSe₄ tetrahedron]. Cr has 6 Se at 2.59 Å [CrSe₆ octahedron, angles 85 to 95°]. Se has 1 Zn at 2.54 Å and 3 Cr at 2.59 Å. The shortest Cr–Cr distance is 3.82 Å.", "Formation energy: −0.624 eV per atom, from hcp Zn (space group P6_3/mmc), antiferromagnetic bcc Cr (space group Im-3m) and trigonal Se (space group P3_121).", "Magnetism: ferromagnetic, with a net moment of 6.00 μB per formula unit (μ₀M = 0.444 T). The moments within atomic spheres, whose radii are about 0.4 of each atom's shortest bond and so grow with it, are Cr 2.87, Se −0.07 μB.", "This is the lowest state found from six collinear starts. On the structure relaxed from parallel spins, rougher runs with fewer k-points give the states these energies in meV per Cr, by the share of Cr–Cr pairs that are opposed: parallel, 0; 1/4 at 3.82 Å and half at 6.61 Å, +5.6; 1/3 at 3.82 Å and 2/3 at 6.61 Å, +6.4; 2/3 at 3.82 Å and 1/3 at 6.61 Å, +23. With each relaxed and with the full k-points, the best other state lies 4.7 meV per Cr higher. The gap depends on that small lead: on the k-points of the final runs in BLYP, the opposed order at +4.7 meV per Cr has a gap about 0.6 eV wider than this one's. The list leaves out further states, from +32 up.", "Band gap (BLYP): 0.22 eV, from the top of the valence bands at a point near k = (0.38, 0.29, 0) in the majority spin to the bottom of the conduction bands at Γ in the other. At their nearest, the two edges' k-points lie 0.28 Å⁻¹ apart. The least direct gap within one spin is 0.31 eV, at Γ. Here k is in the reciprocal axes of the conventional cell."]}, "run_times": {"this_calculation": ["BLYP single point, 9 runs: from 6 s (14 atoms, 4×4×4 k-mesh, spin-polarised, light settings) to 32 s (28 atoms, 32 k-points, spin-polarised, light settings) on 4 vCPUs, summing to 2.3 min.", "BLYP single point (28 atoms, 64 k-points, spin-polarised): 33 s on 16 vCPUs (AMD EPYC).", "BLYP relaxation, 2 runs (spin-polarised): 10 s (14 atoms, 5×5×5 k-mesh, 5 steps) and 16 s (28 atoms, 32 k-points, 4 steps) on 16 vCPUs.", "BLYP single point with band energies, 3 runs (14 atoms, 128 k-points, spin-polarised): from 16 s (bands at 2 k-points) to 30 s (bands at 33 k-points) on 4 vCPUs (Intel Xeon), summing to 64 s.", "Together these used 29 vCPU-minutes."]}}